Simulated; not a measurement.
{"formula": "Y5CoSe4", "space_group": "I4/m", "property": "plasma frequency and Fermi velocity", "method": {"name": "r²SCAN", "program": "The DFT code and BoltzTraP2 26.3.1", "known_error": "In our tests on 28 metals, its plasma frequencies missed the measured ones by 13% in the median and were mostly too high, most of all in the magnets Fe and FeSn, at 1.7 and 2.6 times the measured."}, "notes": ["BoltzTraP2 interpolated the bands from 677 irreducible k-points. The sums over the Fermi surface are at 300 K, without spin–orbit coupling, averaged over magnetic domains. The plasma frequency is Drude's, unscreened. All electrons are taken to have one mean free path λ, which isn't calculated. Correlations that make electrons heavier are left out.", "These are the figures of the magnetic order that is given, and can change much with that order.", "The remaining notes are on the crystal's structure and ground state.", "r²SCAN can give a metal moments that are too large, or that the real one lacks, and can choose the wrong order."], "caution": "Some of these results are doubtful; see the notes after them.", "values": {"plasma_frequency_eV": 0.45, "rms_fermi_velocity_1e5_m_per_s": 1.3, "resistivity_times_mean_free_path_1e-16_ohm_m2": 357, "lowest_plasma_frequency_eV": 0.41, "highest_plasma_frequency_eV": 0.52, "resistivity_times_mean_free_path_along_best_axis_1e-16_ohm_m2": 244, "resistivity_times_mean_free_path_along_worst_axis_1e-16_ohm_m2": 464}, "structure": {"cell": {"a": 9.137, "c": 5.81}, "sites": [["Y", "2a", 0, 0, 0], ["Y", "8h", 0.2308, 0.4099, 0], ["Co", "2b", 0, 0, 0.5], ["Se", "8h", 0.0938, 0.6939, 0]], "relaxed_in": "r²SCAN", "starting_structure": "a calculated one from the Alexandria database"}, "ground_state": {"method": "r²SCAN", "program": "dft", "energy_above_hull_meV_per_atom": 30, "magnetic_order": "antiferromagnetic"}, "notes_on_the_results": {"notes": ["The plasma frequency is 0.41 eV in the ab plane and 0.52 along c, with a root mean square of 0.45. On their own k-mesh, these sums have 0.11 states per eV and atom at the Fermi level.", "The resistivity times λ is 464 × 10⁻¹⁶ Ω m² in the ab plane and 244 along c, with a harmonic mean of 357.", "In this method it has few carriers, whose number rests on a slight overlap of the bands, so these figures are only rough.", "The remaining notes are on the crystal's structure and ground state.", "The ground state's bands, in r²SCAN, touch or overlap only slightly, and that functional can close a real gap."]}, "run_times": {"this_property": ["r²SCAN single point with band energies, 6 runs (20 atoms, 216 k-points, spin-polarised): from 2.4 min (bands at 99 k-points) to 3.6 min (bands at 320 k-points) on 16 vCPUs (AMD EPYC), summing to 18 min.", "BoltzTraP2, band interpolation and Boltzmann transport, 3 runs (20 atoms, 10 bands): from 3 s (99 irreducible k-points) to 4 s (677 irreducible k-points) on 4 vCPUs (AMD EPYC), summing to 10 s.", "Together these used 4.8 vCPU-hours."]}}